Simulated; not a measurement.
{"property": "XPS core-level shifts at a defect", "host": "rutile TiO₂", "formula": "TiO2", "space_group": "P4_2/mnm", "defect": "Al on a site of Ti next to an interstitial H", "symbol": "Al_Ti–H_i(0)", "charge": 0, "series": ["Core-level shifts of Al in rutile TiO₂", "Core-level shifts of the host's atoms around a guest on a site of Ti next to an interstitial H in rutile TiO₂"], "method": "Every value is calculated by DFT, and not measured, in the plane-wave PAW program VASP 6.6.1. The cell has 144 sites, on a lattice from r²SCAN in our DFT code, with one mean-value k-point, a cutoff of 410 eV and the PAW files Al_GW, H, O and Ti_sv. The start is the lowest state of this charge in an earlier search of many sites, shapes and spins, in r²SCAN and HSE06. Its relaxation is in the meta-GGA r²SCAN, as a closed shell. That state's bonds, charges and core levels are used to choose at most three atoms, within 5.5 Å of the defect. On that structure, r²SCAN, the screened hybrid HSE06 and the GGA PBEsol give each one's binding energy as the difference of two total energies (ΔSCF), without and with a whole core hole. Its electron leaves the cell, the valence electrons relax, and the atoms and the other core electrons are held. The hole has no spin, and there is no spin–orbit coupling. Such an energy holds a constant of the PAW file, so only its shift is given, from a reference in the same supercell. Our own code aligns each cell with the perfect one by its far atoms' core levels, and takes out the potential of a charged defect's images, as Kumagai and Oba's point charges (Phys. Rev. B 89, 195205) in the crystal's calculated static permittivity. Bader charges are from critic2, with the smooth valence density summed in the whole density's basins, so they can differ from all-electron ones. The warm-ups start from neutral atoms' density, which in a charged cell draws a harmless warning from VASP's mixer (BRMIX).", "definitions": "A positive shift is to a higher binding energy. It's that between two peaks of one sample, with one Fermi level, in the limit of few defects. A defect that moves the Fermi level also moves all the peaks together, which isn't counted. A charged defect's own potential is counted, with no screening by free carriers or by a nearby defect of the other sign. The initial-state part is from the Kohn–Sham core level in the ground state, and the screening part is the rest, which is negative where the electrons screen the hole better than at the reference. The final state is the one that an SCF with a closed shell reached, and there are no satellites, widths or intensities. Few atoms lie beside a dilute defect, so a shift doesn't show that its peak could be seen. A small v is a vacancy.", "lab_check": "This method missed its lab check, whose mark was a mean miss of 25%. On 36 shifts of a host's atom with one or two known bonds changed, r²SCAN's mean miss was 0.63 eV, or 56% of the measured shifts' mean size (59% in HSE06 and 52% in PBEsol). Of the 34 that were measured at 0.3 eV or more, it gave 33 the right sign and 1 almost no shift, but it gave the smaller shift of Si–H in silicon the wrong sign. All are lines of O, C, Si, Ge or As, so no metal's line was checked, and none was measured at a lone defect in a bulk crystal. They are of the same bond at a surface, at an interface or in a film, where its strain, screening and charge differ. Our shift was too large in 13 of the 14 where our defect was charged (mostly O–H), and too small in 15 of the 22 where it was neutral. On 6 shifts between two forms of a guest, mostly in heavily doped or implanted samples, r²SCAN's mean miss was 2.55 eV (89%), with every sign right. Most of that miss is from two shifts in SiO₂ between forms of opposite charge, which it made about 2.5 times too large.", "known_error": "In our tests in r²SCAN, a cell about twice as large moved 35 shifts at 16 charged defects by a mean 0.02 eV (1.5% of their mean size) and at most 0.08, and 12 shifts at 6 neutral ones by a mean 0.04 eV (6%) and at most 0.15, at a deep defect in silicon. A cutoff of 600 eV with harder PAW files for the light elements moved 20 shifts by a mean 0.01 eV (0.7%). Like atoms' core levels in the perfect cells differ by up to 0.04 eV, and mostly by under 0.01, so a shift of under 0.1 eV means little. Searching 61 defects again, with three times the random moves, found a lower state at 7 of their 183 stable charges (4%).", "notes": ["H has no core level.", "In our tests on a few gas molecules, the frozen core of this PAW file for Al put two Al 2p shifts a mean 0.15 eV (12%) off all-electron ΔSCF's in PySCF."], "lines": [{"line": "Al 2p", "atom": "Al1", "which": "the defect's own Al", "neighbours_in_r²SCAN": "6 O at 1.87 to 1.96 Å", "Bader_charge_in_r²SCAN_e": 2.52, "against": "the line of Al_Ti(-1) in the same crystal", "shift_eV": {"r²SCAN": 0.06, "HSE06": 0.08, "PBEsol": 0.04}, "agreement_between_methods": "The three methods agree that it's within 0.1 eV of zero. They span 0.04 eV.", "parts_in_r²SCAN_eV": {"initial_state": 0.03, "screening": 0.03}, "alignment_and_images_included_in_r²SCAN_eV": 0.0, "reference_sites_in_r²SCAN": [{"neighbours": "6 O at 1.91 to 1.95 Å", "Bader_charge_e": 2.52}]}, {"line": "O 1s", "atom": "O3", "which": "an O that is bonded to H, and is on or near a site of its own, 1.0 Å from the nearest part of the defect", "neighbours_in_r²SCAN": "1 H at 0.98 Å, 1 Al at 1.95 Å and 2 Ti at 2.15 to 2.16 Å", "Bader_charge_in_r²SCAN_e": -1.39, "against": "the line of O in the perfect crystal", "shift_eV": {"r²SCAN": 1.84, "HSE06": 1.83, "PBEsol": 1.69}, "agreement_between_methods": "The three methods agree on the sign. They span 0.15 eV, or 8% of their mean size.", "parts_in_r²SCAN_eV": {"initial_state": 0.67, "screening": 1.17}, "alignment_and_images_included_in_r²SCAN_eV": -0.02, "reference_sites_in_r²SCAN": [{"neighbours": "3 Ti at 1.95 to 1.98 Å", "Bader_charge_e": -1.17}]}, {"line": "O 1s", "atom": "O6", "which": "of the O at and around the defect, the one with the largest negative initial-state shift, which is on or near a site of its own, 1.9 Å from the nearest part of the defect", "neighbours_in_r²SCAN": "2 Ti at 1.89 to 1.96 Å and 1 Al at 1.91 Å", "Bader_charge_in_r²SCAN_e": -1.27, "against": "the line of O in the perfect crystal", "shift_eV": {"r²SCAN": 0.0, "HSE06": -0.03, "PBEsol": 0.01}, "agreement_between_methods": "The three methods agree that it's within 0.1 eV of zero. They span 0.04 eV.", "parts_in_r²SCAN_eV": {"initial_state": -0.23, "screening": 0.23}, "alignment_and_images_included_in_r²SCAN_eV": -0.02, "reference_sites_in_r²SCAN": [{"neighbours": "3 Ti at 1.95 to 1.98 Å", "Bader_charge_e": -1.17}]}], "structure_in_r²SCAN": {"shape": "One Al lies on a 6-fold site of Ti, with 6 O at 1.87 to 1.96 Å and 1 H at 2.33 Å. One H lies between the sites, with 1 O at 0.98 Å. Those two atoms are 2.34 Å apart.", "largest_force_eV_per_Å": 0.03, "triplet_above_the_closed_shell_at_this_structure_and_k_point_eV": 2.41, "nearest_and_most_shifted_atoms": {"columns": "atom, x, y and z (Å from the defect's middle), Bader charge (e), and initial-state shift (eV; Al 2p, O 1s and Ti 2p) from its own site in the perfect crystal, or for one of the defect's own atoms from its reference", "rows": ["Al1 -0.913 0.107 0.719 +2.52 +0.03", "H2 0.914 -0.107 -0.719 +0.66 –", "O3 0.140 -0.707 -0.708 -1.39 +0.67", "O4 -1.777 0.974 2.139 -1.28 -0.22", "O5 -1.776 0.953 -0.740 -1.28 -0.22", "O6 0.008 -0.789 2.131 -1.27 -0.23", "O7 -2.223 -1.300 0.685 -1.26 -0.16", "O8 0.478 1.482 0.689 -1.26 -0.20", "O9 2.756 0.942 -0.777 -1.19 +0.01", "O10 0.499 1.486 -2.245 -1.19 -0.07", "O11 2.327 -1.349 0.685 -1.18 -0.06", "Ti12 1.452 -2.417 -0.768 +2.31 -0.22", "O13 2.307 -1.334 -2.233 -1.18 -0.04", "Ti14 -0.991 0.175 -2.314 +2.33 -0.06", "Ti15 1.409 2.470 -0.775 +2.32 -0.11", "Ti16 -0.915 0.088 3.627 +2.35 +0.01", "O17 -1.793 0.998 -3.755 -1.15 +0.17"]}, "references": {"Al_Ti(-1)": "One Al lies on a 6-fold site of Ti, with 6 O at 1.91 to 1.95 Å."}, "primitive_cell_Å": ["0.0000 0.0000 2.9532", "4.5962 0.0000 0.0000", "0.0000 4.5962 0.0000"], "supercell_matrix": [[3, 0, 2], [-3, 2, 0], [-3, 0, 2]], "nearest_image_Å": 12.8}, "run_times": ["r²SCAN relaxation in VASP, with core levels and a triplet's single point, 2 runs (144 to 145 atoms): 1,233 to 1,502 s each on 16 vCPUs (AMD EPYC, Intel Xeon).", "r²SCAN relaxation of the perfect cell in VASP, with core levels and Bader charges (144 atoms): 364 s on 16 vCPUs (AMD EPYC).", "r²SCAN single point in VASP, and its Bader charges in critic2, 3 runs (144 to 145 atoms): 181 to 259 s each on 16 vCPUs (AMD EPYC).", "r²SCAN single points without a core hole and with each, in VASP, from a semilocal warm-up, 3 runs (144 to 145 atoms): 408 to 1,488 s each on 16 vCPUs (AMD EPYC, Intel Xeon).", "HSE06 single point without a core hole, in VASP, from a semilocal warm-up, 3 runs (144 to 145 atoms): 1,496 to 2,590 s each on 16 vCPUs (AMD EPYC).", "HSE06 single point with a core hole, in VASP, from a semilocal warm-up, 5 runs (144 to 145 atoms): 1,482 to 3,038 s each on 16 vCPUs (AMD EPYC).", "PBEsol single points without a core hole and with each, in VASP, from a semilocal warm-up, 3 runs (144 to 145 atoms): 221 to 567 s each on 16 vCPUs (AMD EPYC, Intel Xeon).", "PBEsol single point without a core hole, in VASP, from a semilocal warm-up (144 atoms): 177 s on 16 vCPUs (AMD EPYC)."]}